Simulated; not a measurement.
{"material": "amorphous B₅₈Al₂₀Ti₁₂Si₁₀ oxide", "family": "silicate glasses and oxynitrides", "design": {"base": "B", "second": "Al", "second_percent": 20, "third": "Si", "third_percent": 10, "fourth": "Ti", "fourth_percent": 12, "nitrogen": 0}, "nominal_atomic_percent": {"Al": 7.66, "B": 22.22, "O": 61.69, "Si": 3.83, "Ti": 4.6}, "method": "One cell of this glass, which learned potentials quenched from the melt and DFT then relaxed. One cell's values scatter about the glass's. Springs kept the hot anions from pairing. So fast a quench leaves more disorder than a real glass has, and the composition may really crystallise or unmix. VASP then calculated the cells in r²SCAN+rVV10 at one k-point, without spin. A cell counts as relaxed if no force is over 0.15 eV/Å. A learned potential proposes how the ions follow a strain or a field, and directions in which it slides are pinned. That can leave one cell's modulus a fifth too high. The moduli are Voigt's averages, an upper bound. Neighbours are counted within 1.32 times the cation's usual distance to its three nearest anions, and their means are over the cations. The mean bond length averages each kind of bond's median. The formation energy is from the elements' crystals and molecules, whose runs had their own cutoff and k-meshes, with no correction. The electrons' responses are plain r²SCAN's. The spectrum is of independent electrons on a finer mesh, with the empty bands raised by HSE06's shift. Tauc's line is fitted where α is 30,000 to 200,000 per cm, and no gap is given where it ends well below the cells' lowest transitions. The index is at 633 nm, from ε∞ in a finite field, with that spectrum's dispersion.", "check_against_measurements": {"summary": "Against measurements on dense films and bulk glasses of oxides and oxynitrides, this method's mean error, and its root-mean-square error in a change, were: density 1% low and 5% (45 cases); Young's modulus 18% low and 21% (29 cases); index 1% high and 3% (34 cases); dielectric constant κ 3% low and 37% (76 cases); Tauc gap 13% low and 23% (31 cases, and 1 with no value). Over amorphous materials of all sorts, they were 1% high and 2% for 50 bond lengths, and 1% high and 13% for 53 coordination numbers. No formation energy or thermal conductivity was compared.", "properties": {"density": {"bar": "met", "least_change_taken_as_resolved": "12%"}, "Young's modulus": {"bar": "missed, with an error in a change of 21% (23% among films), against a bar of 11% and 64% for predicting no change", "least_change_taken_as_resolved": "26%"}, "refractive index": {"bar": "missed, with an error in a change of 4.1% among films, against a bar of 3.5% and 19% for predicting no change", "least_change_taken_as_resolved": "7%"}, "dielectric constant κ": {"bar": "missed, with an error in a change of 37% (45% among films), against a bar of 15% and 90% for predicting no change", "least_change_taken_as_resolved": "57%"}, "Tauc gap": {"bar": "missed, with an error in a change of 23%, against a bar of 9% and 39% for predicting no change", "least_change_taken_as_resolved": "26%"}, "mean bond length": {"bar": "missed, with an error in a change of 2.7% among films, against a bar of 2% and 22% for predicting no change", "least_change_taken_as_resolved": "4%"}, "mean coordination number": {"bar": "missed, with an error in a change of 13% (15% among films), against a bar of 10% and 69% for predicting no change", "least_change_taken_as_resolved": "17%"}}}, "atoms_in_the_cell": {"Al": 8, "B": 22, "O": 61, "Si": 3, "Ti": 5}, "density_g_per_cm3": 2.567, "youngs_modulus_gpa": 53.454, "mean_coordination": 3.763, "mean_bond_length_angstrom": 1.614, "formation_energy_ev_per_atom": -2.789, "bulk_modulus_gpa": 37.274, "shear_modulus_gpa": 21.196, "failures": [], "structure_from_the_learned_potential": {"cubic_cell_side_angstrom": 10.434, "positions_angstrom": {"Al": [[0.75, 4.707, 0.69], [3.699, 4.819, 6.417], [0.352, 9.594, 0.43], [9.33, 8.054, 2.9], [3.586, 2.915, 1.797], [4.828, 2.972, 4.221], [3.932, 10.105, 4.242], [5.587, 9.459, 0.105]], "B": [[6.203, 7.576, 7.786], [4.32, 2.552, 9.535], [1.179, 6.702, 3.181], [9.741, 8.214, 7.541], [2.776, 2.162, 5.194], [6.64, 6.356, 9.946], [5.586, 8.768, 2.629], [3.137, 9.117, 6.76], [6.895, 9.872, 7.957], [7.126, 6.324, 3.591], [9.143, 1.42, 10.212], [9.055, 10.319, 7.06], [5.756, 0.835, 2.289], [2.93, 6.842, 8.038], [2.002, 0.342, 2.222], [0.404, 7.185, 0.806], [7.313, 3.0, 5.922], [5.768, 3.231, 7.825], [0.407, 3.988, 8.201], [10.038, 3.46, 2.918], [5.815, 6.293, 5.668], [6.395, 5.119, 1.573]], "O": [[3.278, 3.443, 5.402], [0.35, 7.58, 3.715], [2.261, 10.172, 7.05], [4.864, 7.885, 3.35], [9.949, 3.939, 1.678], [5.458, 10.123, 3.186], [6.181, 7.394, 9.172], [3.963, 8.867, 0.012], [8.168, 6.799, 2.939], [2.651, 10.032, 3.099], [7.828, 5.745, 9.72], [5.831, 6.524, 7.022], [7.218, 1.232, 2.171], [0.383, 8.634, 8.29], [0.767, 3.448, 7.013], [6.982, 3.162, 7.244], [4.752, 4.037, 7.549], [6.38, 3.09, 4.949], [4.579, 3.116, 0.325], [9.172, 0.154, 0.372], [6.526, 8.76, 7.225], [9.617, 4.603, 8.256], [1.304, 0.117, 9.609], [3.018, 6.521, 9.377], [2.093, 3.622, 1.066], [0.055, 4.144, 4.048], [3.496, 6.61, 1.46], [0.89, 6.244, 1.82], [3.877, 1.383, 4.831], [6.456, 10.074, 9.182], [4.007, 4.146, 3.027], [7.823, 0.321, 7.394], [9.827, 8.137, 1.136], [8.648, 2.735, 5.691], [4.683, 5.701, 5.171], [2.594, 5.901, 7.143], [5.558, 2.346, 8.915], [6.91, 3.907, 1.325], [6.188, 5.549, 2.889], [8.813, 9.678, 3.329], [9.218, 9.023, 6.581], [10.409, 6.181, 10.193], [1.507, 8.078, 0.383], [3.213, 8.143, 7.715], [3.135, 2.101, 9.103], [9.101, 7.086, 7.901], [5.429, 0.645, 0.886], [1.168, 3.989, 9.359], [9.729, 2.119, 3.242], [6.922, 6.55, 4.929], [5.94, 5.959, 0.593], [3.881, 9.138, 5.661], [2.326, 6.282, 3.773], [6.285, 8.631, 1.501], [0.674, 0.077, 1.904], [2.588, 1.366, 1.465], [5.028, 2.023, 2.673], [10.197, 0.59, 7.414], [10.288, 2.077, 10.005], [7.966, 2.056, 10.021], [1.498, 1.802, 5.06]], "Si": [[1.017, 10.151, 8.054], [9.246, 5.94, 9.024], [3.11, 7.555, 0.19]], "Ti": [[10.428, 2.903, 5.408], [9.012, 0.658, 2.371], [4.004, 6.129, 3.128], [1.669, 2.197, 10.232], [6.486, 2.32, 0.537]]}}, "structure_relaxed_by_dft": {"cubic_cell_side_angstrom": 10.428, "positions_angstrom": {"Al": [[0.746, 4.712, 0.683], [3.679, 4.816, 6.415], [0.354, 9.584, 0.419], [9.297, 8.044, 2.893], [3.585, 2.931, 1.805], [4.824, 2.957, 4.23], [3.94, 10.096, 4.238], [5.584, 9.451, 0.1]], "B": [[6.194, 7.593, 7.792], [4.301, 2.557, 9.517], [1.162, 6.675, 3.193], [9.737, 8.218, 7.534], [2.76, 2.155, 5.198], [6.617, 6.37, 9.952], [5.603, 8.754, 2.629], [3.178, 9.105, 6.762], [6.898, 9.894, 7.962], [7.119, 6.289, 3.579], [9.138, 1.407, 10.163], [9.069, 10.336, 7.06], [5.74, 0.838, 2.281], [2.949, 6.837, 8.048], [1.996, 0.341, 2.23], [0.402, 7.179, 0.81], [7.326, 2.982, 5.927], [5.769, 3.254, 7.817], [0.411, 4.007, 8.202], [10.014, 3.452, 2.885], [5.826, 6.286, 5.674], [6.376, 5.087, 1.558]], "O": [[3.271, 3.435, 5.411], [0.312, 7.548, 3.717], [2.291, 10.155, 7.051], [4.902, 7.851, 3.354], [9.923, 3.938, 1.644], [5.458, 10.114, 3.181], [6.163, 7.414, 9.179], [3.964, 8.856, 0.033], [8.144, 6.785, 2.911], [2.661, 10.016, 3.093], [7.817, 5.777, 9.733], [5.845, 6.533, 7.026], [7.213, 1.221, 2.126], [0.391, 8.638, 8.284], [0.776, 3.496, 6.997], [6.994, 3.203, 7.246], [4.747, 4.062, 7.551], [6.38, 3.039, 4.958], [4.556, 3.103, 0.32], [9.171, 0.14, 0.341], [6.517, 8.782, 7.23], [9.603, 4.601, 8.27], [1.327, 0.112, 9.613], [3.035, 6.513, 9.389], [2.096, 3.64, 1.072], [0.047, 4.142, 4.019], [3.494, 6.602, 1.488], [0.891, 6.232, 1.823], [3.861, 1.375, 4.823], [6.454, 10.093, 9.19], [3.999, 4.145, 3.046], [7.838, 0.348, 7.407], [9.822, 8.138, 1.142], [8.663, 2.7, 5.699], [4.677, 5.706, 5.179], [2.588, 5.908, 7.146], [5.546, 2.354, 8.897], [6.884, 3.88, 1.276], [6.184, 5.499, 2.885], [8.791, 9.673, 3.315], [9.212, 9.035, 6.578], [10.399, 6.188, 10.185], [1.514, 8.071, 0.393], [3.265, 8.134, 7.724], [3.112, 2.101, 9.087], [9.094, 7.095, 7.907], [5.397, 0.642, 0.879], [1.168, 3.999, 9.365], [9.707, 2.113, 3.205], [6.934, 6.506, 4.924], [5.908, 5.94, 0.589], [3.909, 9.121, 5.651], [2.311, 6.259, 3.797], [6.299, 8.634, 1.492], [0.67, 0.072, 1.895], [2.564, 1.396, 1.493], [5.025, 2.026, 2.676], [10.224, 0.595, 7.414], [10.29, 2.073, 9.992], [7.96, 2.039, 9.974], [1.474, 1.801, 5.065]], "Si": [[1.046, 10.148, 8.055], [9.229, 5.946, 9.026], [3.114, 7.542, 0.215]], "Ti": [[0.004, 2.94, 5.408], [8.997, 0.651, 2.338], [3.995, 6.122, 3.159], [1.67, 2.203, 10.244], [6.478, 2.29, 0.499]]}}, "run_times": ["melt and quench on the learned potential PET-MAD-S 1.6 (with VASP's single points, to correct its pressure), 6 runs (99 to 102 atoms): 8,698 to 19,456 s each on 4 vCPUs (AMD EPYC).", "r²SCAN+rVV10 relaxation in VASP, 6 runs (99 to 102 atoms): 386 to 2,133 s each on 16 vCPUs (AMD EPYC).", "r²SCAN response to a field in VASP, 4 runs (99 to 102 atoms): 666 to 1,868 s each on 16 vCPUs (AMD EPYC, Intel Xeon).", "r²SCAN response to a field in VASP (again, by damped steps, as the Born charges had missed their sum rule), 2 runs (99 atoms): 2,324 to 2,657 s each on 16 vCPUs (AMD EPYC).", "r²SCAN+rVV10 force constants in VASP, 4 runs (99 to 102 atoms): 571 to 822 s each on 16 vCPUs (AMD EPYC, Intel Xeon).", "r²SCAN+rVV10 elastic constants in VASP, 6 runs (99 to 102 atoms): 805 to 1,312 s each on 16 vCPUs (AMD EPYC, Intel Xeon).", "HSE06 levels in VASP, 4 runs (99 to 102 atoms): 132 to 157 s each on 16 vCPUs (AMD EPYC, Intel Xeon).", "r²SCAN optical spectrum in VASP, 4 runs (99 to 102 atoms): 400 to 913 s each on 16 vCPUs (AMD EPYC, Intel Xeon)."]}